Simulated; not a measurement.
{"formula": "TlBi3V2O10", "space_group": "P1", "property": "relaxed structure and formation energy", "method": {"name": "r²SCAN", "program": "dft", "known_error": "On oxides and halides in our tests, it missed measured formation enthalpies by 0.07 eV per atom and volumes by 1% on average. Its competing phases and elements may have used any of our builds. Put on one zero, their energies agreed within 0.13 meV per atom in nine of ten, but about one magnetic run in fifty ended in another state."}, "notes": ["DFT took every step of the relaxation. No distortion of lower symmetry was looked for, except any that an order of spins or orbitals brings, so the crystal may be unstable against one.", "The values with spin–orbit coupling rest on a further run, with no atom moved. All the others leave it out. In our tests on four compounds of Pb, formation energies lay 0.12 eV per atom below measured enthalpies on average without the coupling, and 0.03 below with it.", "The hull is built from a list of measured and predicted phases of these elements, in the same method. Most of those were relaxed by a learned potential and then loosely by DFT, which in a few left the potential's cell as it was.", "In our tests the cohesive energies of 22 transition metals missed by 0.4 eV per atom on average, and a compound carries its elements' errors in proportion.", "Without spin–orbit coupling, which lowers free atoms of Tl, Pb, Bi and Po, the cohesive energy is too high.", "A label such as Bi1 counts that element's sites, in the structure's order.", "Our list of phases has no other structure of this formula, so none was compared.", "With spin–orbit coupling a gap in r²SCAN is usually too narrow, so it needn't be nearer the real one than the gap without."], "caution": "Some of these results are doubtful; see the notes after them.", "values": {"formation_energy_eV_per_atom": -1.872, "energy_above_hull_meV_per_atom": 6, "cohesive_energy_eV_per_atom": 4.79, "band_gap_eV": 2.8, "gap_is_direct": false, "least_direct_gap_eV": 2.83, "density_g_per_cm3": 7.0, "volume_Å3_per_atom": 16.21, "magnetic_order": "none", "formation_energy_with_spin_orbit_eV_per_atom": -1.77, "band_gap_with_spin_orbit_eV": 2.53, "least_direct_gap_with_spin_orbit_eV": 2.62, "dimensions_of_bonding": 3, "is_polar": true, "nearest_neighbours_Å": {"V–O": 1.65, "Bi–O": 2.14, "Tl–O": 2.66}, "neighbours": {"Tl": "7 O at 2.66 to 3.18 Å and 1 Bi at 3.43 Å [1 more O at 3.56 Å]", "Bi1": "7 O (5 at 2.20 to 2.40 and 2 at 2.77 to 3.04 Å) [1 more O at 3.48 Å]", "Bi2": "5 O at 2.18 to 2.42 Å", "Bi3": "5 O at 2.14 to 2.45 Å and 1 Tl at 3.43 Å", "V1 and V2": "4 O at 1.65 to 1.76 Å [VO₄ tetrahedron, angles 105 to 114°]", "O1": "1 V at 1.65 Å, 3 Bi (1 at 3.04, 1 at 3.09 and 1 at 3.17 Å) and 1 Tl at 3.14 Å", "O2 and O7": "1 V at 1.75 to 1.76 Å and 2 Bi at 2.32 to 2.45 Å", "O3 and O9": "3 Bi at 2.14 to 2.33 Å and 1 Tl at 2.66 to 2.81 Å", "O4, O5 and O8": "1 V at 1.70 to 1.74 Å, 1 Bi at 2.20 to 2.37 Å (V–O–Bi 122 to 138°) and 1 Tl at 2.67 to 2.74 Å", "O6": "1 V at 1.72 Å and 2 Bi at 2.40 and 2.77 Å", "O10": "1 V at 1.68 Å, 1 Bi at 2.40 Å (V–O–Bi 133°) and 1 Tl at 3.18 Å"}, "shortest_distances_of_other_pairs_Å": {"Bi–V": 3.42, "Tl–V": 3.56, "Bi–Bi": 3.6}, "lowest_mixture_of_other_formulas": [{"formula": "Bi4V2O11", "space_group": "P2_1/c", "share_of_atoms": 0.797, "formation_energy_eV_per_atom": -1.881, "structure_is_from": "the Materials Project"}, {"formula": "Tl4V2O7", "space_group": "P-3m1", "share_of_atoms": 0.203, "formation_energy_eV_per_atom": -1.869, "structure_is_from": "the Materials Project"}], "energy_above_that_mixture_meV_per_atom": 6}, "structure": {"cell": {"a": 5.742, "b": 7.153, "c": 7.48, "alpha": 67.2, "beta": 66.52, "gamma": 84.04}, "sites": [["Tl", "1a", 0, 0, 0], ["Bi", "1a", 0.3495, 0.1967, 0.2602], ["Bi", "1a", 0.5553, 0.4347, 0.6972], ["Bi", "1a", 0.9141, 0.5642, 0.9402], ["V", "1a", 0.2864, 0.66, 0.3373], ["V", "1a", 0.6804, 0.9767, 0.6032], ["O", "1a", 0.0601, 0.5671, 0.3058], ["O", "1a", 0.2066, 0.5967, 0.6077], ["O", "1a", 0.2154, 0.3421, 0.9875], ["O", "1a", 0.3274, 0.9224, 0.2007], ["O", "1a", 0.464, 0.1324, 0.7034], ["O", "1a", 0.5538, 0.531, 0.2594], ["O", "1a", 0.6139, 0.7213, 0.7735], ["O", "1a", 0.6673, 0.0092, 0.37], ["O", "1a", 0.7159, 0.3197, 0.9528], ["O", "1a", 0.971, 0.0454, 0.5691]], "relaxed_in": "r²SCAN", "before_relaxation": {"source": "a guess, made by putting other elements into another crystal's structure, and relaxing or resizing it with learned potentials", "space_group": "P1", "cell": {"a": 5.764, "b": 7.143, "c": 7.297, "alpha": 68.39, "beta": 67.4, "gamma": 85.17}, "sites": [["Tl", "1a", 0, 0, 0], ["Bi", "1a", 0.3567, 0.192, 0.2724], ["Bi", "1a", 0.5598, 0.4302, 0.7049], ["Bi", "1a", 0.92, 0.5559, 0.9621], ["V", "1a", 0.2785, 0.6546, 0.3497], ["V", "1a", 0.6933, 0.9713, 0.6145], ["O", "1a", 0.0487, 0.5556, 0.3188], ["O", "1a", 0.207, 0.5973, 0.6226], ["O", "1a", 0.2228, 0.3369, 0.9996], ["O", "1a", 0.3238, 0.9141, 0.2107], ["O", "1a", 0.4713, 0.1196, 0.7214], ["O", "1a", 0.543, 0.5232, 0.2744], ["O", "1a", 0.6392, 0.7142, 0.7793], ["O", "1a", 0.6788, 0.0057, 0.3753], ["O", "1a", 0.7224, 0.3129, 0.9616], ["O", "1a", 0.9801, 0.0514, 0.5818]]}}, "notes_on_the_results": {"notes": ["Through its 7 O, Tl shares edges with 4 Bi and 1 V, and corners with 3 Bi and 3 V. Through its 7 O, Bi1 shares edges with 2 Tl, 2 Bi and 1 V, and corners with 2 Tl, 1 Bi and 3 V. Through its 5 O, Bi2 shares edges with 1 Tl and 3 Bi, and corners with 1 Tl and 3 V. Through its 5 O, Bi3 shares edges with 1 Tl and 3 Bi, and corners with 1 Bi (Bi–O–Bi 132°) and 3 V. Through its 4 O, V1 shares edges with 1 Tl and 1 Bi, and corners with 4 Bi. Through its 4 O, V2 shares corners with 3 Tl and 5 Bi.", "The formation energy is relative to hcp Tl, rhombohedral Bi, bcc V and O₂ molecules.", "By learned potentials' estimate, a mixture with Bi₃VO₇ (from OQMD, space group P-1), which is large and not calculated here, lies about 4 meV per atom below the lowest calculated mixture of competing phases. That is too little for an estimate to count, so the energy above the hull may be too low. The estimate rests on a structure that a learned potential relaxed, and DFT didn't.", "No moments survive from a start with parallel spins.", "The band gap is indirect, from a point near k = (0.17, 0.01, 0.17) to the zone-boundary point k = (0, 0.5, 0.5). The least direct gap lies at the zone-boundary point k = (0, 0.5, 0.5). Here k is in the reciprocal axes of the conventional cell.", "Without spin–orbit coupling, a wide gap in r²SCAN of an oxide of Bi is typically within about 10% of the measured edge of absorption."]}, "run_times": {"relaxation_and_ground_state": ["The learned potential PET-OMat, first guess at the structure, which DFT may not use (16 atoms): 17 s on 4 vCPUs (AMD EPYC).", "r²SCAN single point (16 atoms, 36 k-points, spin-polarised): 9 s on 16 vCPUs (Intel Xeon).", "r²SCAN single point, 2 runs (16 atoms, 36 k-points): 19 s and 42 s (spin-polarised) on 4 vCPUs (Intel Xeon).", "r²SCAN relaxation, 5 runs (16 atoms): from 18 s (36 k-points, 8 steps) to 32 s (175 k-points, 2 steps) on 16 vCPUs (Intel Xeon), summing to 2.0 min.", "r²SCAN single point with band energies (16 atoms, 36 k-points, bands at 156 k-points): 22 s on 16 vCPUs (Intel Xeon).", "r²SCAN single point with band energies (16 atoms, 36 k-points, bands at 30 k-points): 37 s on 4 vCPUs (Intel Xeon).", "r²SCAN+SOC single point with band energies, 2 runs (16 atoms, 36 k-points): 38 s (with a search for the band edges over many further k-points) and 39 s (bands at 12 k-points) on 16 vCPUs (Intel Xeon).", "Together these used 68 vCPU-minutes."]}}